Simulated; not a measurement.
{"formula": "TmAuGe", "space_group": "P6_3mc", "property": "electric field gradients and quadrupole couplings", "method": {"name": "r²SCAN", "program": "our DFT code", "known_error": "These runs use's own PAW data, which differ from the ground state's."}, "notes": ["The gradients are for atoms at rest. Vzz is the tensor's principal value of largest size. A coupling is the size of eQVzz/h, for the isotope's tabulated quadrupole moment Q (Stone, IAEA, INDC(NDS)-0833, 2021).", "Spin–orbit coupling is left out, which can move the gradients at and beside Au. In our tests it moved some heavy elements' by next to nothing, and Bi's in Bi₂Se₃ by over half.", "In our tests on five metals of lanthanides with 4f in the core, each relaxed in both codes, our DFT code's and VASP's gradients at atoms other than the lanthanide and Pt differed by up to a quarter, and small ones and their asymmetries by more.", "Any hyperfine field from the 4f moments of Tm is left out.", "The remaining notes are on the crystal's structure and ground state.", "Tm is calculated as trivalent, with its 4f electrons held in the core, so their moment and levels are left out. Its PAW file is pslibrary's, regenerated with an added f projector that was set by agreement with VASP.", "The ground state's values with spin–orbit coupling are our DFT code's without it, plus the changes that VASP finds in r²SCAN, since our DFT code can't add it with our PAW files that hold 4f electrons in the core."], "caution": "Some of these results are doubtful; see the notes after them.", "structure": {"cell": {"a": 4.401, "c": 7.199}, "sites": [["Tm", "2a", 0, 0, 0], ["Au", "2b", "1/3", "2/3", 0.2031], ["Ge", "2b", "1/3", "2/3", 0.7941]], "relaxed_in": "r²SCAN", "starting_structure": "a calculated one from the Materials Project"}, "values": {"sites": {"Tm": {"Vzz_1e21_V_per_m2": null}, "Au": {"Vzz_1e21_V_per_m2": 12.1, "asymmetry": 0.0, "Vzz_axis": "along c", "isotope": "197Au", "quadrupole_coupling_size_MHz": 160, "highest_NQR_line_MHz": 79.8}, "Ge": {"Vzz_1e21_V_per_m2": 4.85, "asymmetry": 0.0, "isotope": "73Ge", "quadrupole_coupling_size_MHz": 23.0, "highest_NQR_line_MHz": 3.83}}}, "ground_state": {"method": "r²SCAN", "program": "our DFT code", "energy_above_hull_meV_per_atom": 0, "magnetic_order_without_4f_moments": "none"}, "notes_on_the_results": {"notes": ["In 10²¹ V/m², Vzz comes out as +0.45 (asymmetry 0.00) at Tm. That isn't given as a value, since the 4f electrons are frozen as a round shell, which leaves out their own gradient.", "By Löwdin's projections in our DFT code, Au's d orbitals hold 9.54 electrons, and dxy + dx²−y² − (dxz + dyz)/2 − dz² is −0.07, with z along the axis of Vzz. These counts move charge from anions to cations, so they compare only between sites with like neighbours, and to about 0.03 electron. A positive imbalance makes Vzz more positive, but uneven p orbitals, which aren't counted, often outweigh it.", "The gradient at Au is less sure than the known error says. Those of linear gold(I) were 11 to 38% too small, and those of square-planar gold(III) up to 1.9 mm/s off, most of all where the measured one is near zero.", "At Ge, a coarser mesh of k-points may change the gradient by up to a quarter, or by 0.04 × 10²¹ V/m² where it is small.", "The remaining notes are on the crystal's structure and ground state.", "Learned potentials relaxed some other structures of this formula and put them higher, and DFT didn't calculate them, so one may still be lower."]}, "run_times": {"this_property": ["Our DFT code, r²SCAN single point with electric field gradients (6 atoms, 4,332 k-points): 68 s on 4 vCPUs (Intel Xeon).", "Our DFT code, r²SCAN single point with electric field gradients on a coarser k-mesh as a check (6 atoms, 2,025 k-points): 75 s on 4 vCPUs (Intel Xeon).", "Our DFT code, r²SCAN single point (6 atoms, 847 k-points): 18 s on 4 vCPUs (AMD EPYC).", "Together these used 11 vCPU-minutes."]}}